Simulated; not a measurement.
{"formula": "Pd5AuAl3", "space_group": "P6_3/mcm", "property": "orbital make-up of the electronic states", "method": {"name": "r²SCAN, with Löwdin's projections of the states", "program": "our DFT code", "known_error": "In our tests on 61 crystals, our DFT code and VASP agreed within 0.05 eV on a centre and 1 point on a share nine times in ten, but another choice of orbitals often changes a share by 10 to 60% of itself, and typically moves a centre by 0.1 eV, or by 0.3 for an early metal's d and 0.7 for a metal's p."}, "notes": ["Our DFT code projects the states on free atoms' orbitals, made orthogonal by Löwdin's method, and our own script averages over energy, so counts and shares are approximate.", "A shell's centre is the mean energy of the middle 80% of its filled states, over all its element's atoms, and its marks are the means around their 10% and 90% points. Its count includes its share of the bonds, so a formally empty shell has one too.", "Energies are from the Fermi level, and states are counted down to −12 eV, or −17 for Al 3p. A shell may have gaps between its marks, so its centre is a mean and needn't be a level. Weight in a distant band can pull a mark far out, and the centre too.", "Densities of states are of both spins, and are converged to about 5%, except beside narrow peaks and in dips. Those at the Fermi level are averaged over about 0.1 eV, so beside a steep edge they take in its tail.", "The rest of the states lies in shells that aren't named, such as most elements' outer s, or in no orbital, as between the atoms. Most metals' empty p shells aren't projected on, so their neighbours' counts and shares take in part of that weight.", "These states are calculated without spin–orbit coupling, which would split Au 5d."], "structure": {"cell": {"a": 7.477, "c": 5.496}, "sites": [["Pd", "4d", "1/3", "2/3", 0], ["Pd", "6g", 0.3238, 0, 0.25], ["Au", "2b", 0, 0, 0], ["Al", "6g", 0.6491, 0, 0.25]], "relaxed_in": "r²SCAN", "starting_structure": "a calculated one from the Alexandria database"}, "values": {"filled_shells": {"Pd 4d": {"electrons_per_atom": 9.4, "centre_eV": -3.46, "lower_mark_eV": -5.5, "upper_mark_eV": -1.7}, "Au 5d": {"electrons_per_atom": 9.6, "centre_eV": -5.12, "lower_mark_eV": -7.1, "upper_mark_eV": -2.6}, "Al 3p": {"electrons_per_atom": 2.1, "centre_eV": -3.95, "lower_mark_eV": -7.1, "upper_mark_eV": -0.6}}, "states_at_the_fermi_level_per_eV_per_atom": 0.32, "mean_states_per_eV_per_atom_in_ranges_from_the_fermi_level": {"−1.5 to 0 eV": 0.41, "−0.3 to 0 eV": 0.25, "0 to 0.3 eV": 0.37, "0 to 1.5 eV": 0.29}, "shares_at_the_fermi_level_percent": {"Al 3p": 39, "Pd 4d": 39, "Au 5d": 4, "the rest": 18}, "states_at_the_fermi_level_per_eV_per_atom_of_its_element": {"Pd 4d": 0.22, "Au 5d": 0.12, "Al 3p": 0.37}}, "ground_state": {"method": "r²SCAN", "program": "our DFT code", "energy_above_hull_meV_per_atom": 63, "magnetic_order": "none"}, "notes_on_the_results": {"notes": ["Within 1.5 eV of the Fermi level the density of states, per eV and atom and averaged over about 0.1 eV, is highest (0.62) at −1.05 eV. Within 1.5 eV of the Fermi level it is lowest (0.19) at +1.25 eV."]}, "run_times": {"this_property": ["Our DFT code, r²SCAN single point with density of states (18 atoms, 252 k-points, 1,200-point k-mesh for the density of states): 30 s on 16 vCPUs (Intel Xeon)."]}}